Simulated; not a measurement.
{"formula": "CsBi3S5", "space_group": "Pnma", "property": "orbital make-up of the electronic states", "method": {"name": "r²SCAN+rVV10, with Löwdin's projections of the states", "program": "our DFT code", "known_error": "In our tests on 61 crystals, our DFT code and VASP agreed within 0.05 eV on a centre and 1 point on a share nine times in ten, but another choice of orbitals often changes a share by 10 to 60% of itself, and typically moves a centre by 0.1 eV, or by 0.3 for an early metal's d and 0.7 for a metal's p."}, "notes": ["Our DFT code projects the states on free atoms' orbitals, made orthogonal by Löwdin's method, and our own script averages over energy, so counts and shares are approximate.", "A shell's centre is the mean energy of the middle 80% of its filled states, over all its element's atoms, and its marks are the means around their 10% and 90% points. Its count includes its share of the bonds, so a formally empty shell has one too.", "Energies are from the valence-band top, and states are counted down to −17 eV. A shell may have gaps between its marks, so its centre is a mean and needn't be a level. Weight in a distant band can pull a mark far out, and the centre too.", "The shares of the highest filled and the lowest empty state are means over any states that are degenerate with them. Those within 0.3 eV can differ, since a flatter band nearby can outweigh that state.", "The rest of the states lies in shells that aren't named, such as most elements' outer s, or in no orbital, as between the atoms. Most metals' empty p shells aren't projected on, so their neighbours' counts and shares take in part of that weight.", "The empty d shell of Cs isn't projected on, so the other atoms' shares take in part of that weight.", "These states are calculated without spin–orbit coupling, which would split Bi 6p and Cs 5p.", "The remaining notes are on the crystal's structure and ground state.", "Without spin–orbit coupling, the gap in r²SCAN+rVV10 of a compound of Pb, Bi or Po can be far wider than the real one, as it is in PbTe and Bi₂Te₃.", "With spin–orbit coupling a gap in r²SCAN+rVV10 is usually too narrow, so it needn't be nearer the real one than the gap without."], "caution": "The crystal's structure or ground state is in some doubt; see the notes after the results.", "values": {"filled_shells": {"Cs 5p": {"electrons_per_atom": 6.0, "centre_eV": -7.91, "lower_mark_eV": -8.4, "upper_mark_eV": -7.7}, "Bi 6s": {"electrons_per_atom": 2.0, "centre_eV": -9.79, "lower_mark_eV": -13.3, "upper_mark_eV": -2.6}, "Bi 6p": {"electrons_per_atom": 2.2, "centre_eV": null, "lower_mark_eV": null, "upper_mark_eV": -1.9}, "S 3p": {"electrons_per_atom": 4.8, "centre_eV": -1.97, "lower_mark_eV": -4.7, "upper_mark_eV": -0.4}}, "shares_within_0.3_eV_of_the_valence_band_top_percent": {"S 3p": 82, "Bi 6s": 14, "Bi 6p": 2, "the rest": 3}, "shares_within_0.3_eV_of_the_conduction_band_bottom_percent": {"Bi 6p": 64, "S 3p": 16, "Bi 6s": 1, "the rest": 19}, "shares_of_the_highest_filled_state_percent": {"S 3p": 82, "Bi 6s": 15, "Bi 6p": 1, "the rest": 2}, "shares_of_the_lowest_empty_state_percent": {"Bi 6p": 65, "S 3p": 13, "Bi 6s": 1, "the rest": 20}}, "structure": {"cell": {"a": 12.115, "b": 4.069, "c": 21.077}, "sites": [["Cs", "4c", 0.0036, 0.25, 0.1093], ["Bi", "4c", 0.1291, 0.25, 0.6462], ["Bi", "4c", 0.1463, 0.25, 0.307], ["Bi", "4c", 0.3326, 0.25, 0.9742], ["S", "4c", 0.0114, 0.25, 0.418], ["S", "4c", 0.225, 0.25, 0.8664], ["S", "4c", 0.2487, 0.25, 0.1909], ["S", "4c", 0.2857, 0.25, 0.5266], ["S", "4c", 0.4884, 0.25, 0.7573]], "relaxed_in": "r²SCAN+rVV10", "starting_structure": "a measured one from the Crystallography Open Database"}, "ground_state": {"method": "r²SCAN+rVV10", "program": "our DFT code", "energy_above_hull_meV_per_atom": 0, "magnetic_order": "none"}, "notes_on_the_results": {"notes": ["Part of Bi 6p lies far down, among the s bands, which pull its lower mark down to −12.0 eV, and can pull its centre too, which comes out at −4.11 eV, so neither is given as a value.", "The highest energy at which Cs 5p holds most of the states is −7.46 eV, with no empty range between that and the next filled states.", "The remaining notes are on the crystal's structure and ground state.", "The ground state's band edges weren't searched for again with spin–orbit coupling, so its gap with that may be too wide."]}, "run_times": {"this_property": ["Our DFT code, r²SCAN+rVV10 single point with density of states (36 atoms, 54 k-points, 210-point k-mesh for the density of states): 4.1 min on 16 vCPUs (AMD EPYC)."]}}